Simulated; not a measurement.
{"formula": "Li6Ir2Ge", "space_group": "R-3m", "property": "Bader charges", "method": {"name": "r²SCAN, with Bader's analysis of the density", "program": "our DFT code", "known_error": "In our tests on over 100 crystals, our DFT code's and VASP's mean charges of an element differed by 0.01 e in the median, and by about 0.3 e at most, in perchlorates, where our DFT code's match a calculation with all the electrons."}, "notes": ["A Bader charge is not an oxidation state: in a salt it's usually smaller, and in an alloy it also counts how the atoms share the space.", "Our own script averages the atoms' charges, and gives any maximum of the density on a bond between two like atoms of a non-metal or metalloid to those atoms.", "Electrons between the atoms, as in an electride, count as an atom's unless the density has a maximum there.", "The values leave out spin–orbit coupling."], "values": {"mean_charges_e": {"Li": 0.84, "Ir": -2.0, "Ge": -1.05}, "mean_basin_volumes_Å3": {"Li": 3.4, "Ir": 35.4, "Ge": 28.9}}, "structure": {"cell": {"a": 7.515, "c": 7.374}, "sites": [["Li", "18f", 0.328, 0, 0], ["Ir", "6c", 0, 0, 0.1704], ["Ge", "3b", 0, 0, 0.5]], "relaxed_in": "r²SCAN", "starting_structure": "a calculated one from the Alexandria database"}, "ground_state": {"method": "r²SCAN", "program": "our DFT code", "energy_above_hull_meV_per_atom": 67, "magnetic_order": "none"}, "run_times": {"this_property": ["Our DFT code, r²SCAN single point with Bader charges (9 atoms, 10×10×10 k-mesh): 11 s on 4 vCPUs (AMD EPYC)."]}}